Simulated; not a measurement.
{"formula": "La2Pt5Cu5", "space_group": "Pmmm", "property": "optical response and colour of a metal", "method": {"name": "r²SCAN", "program": "dft", "known_error": "In our tests on 21 metals, its reflectance near 633 nm missed the measured one by 4 percentage points in the median, but by 19 to 28 in copper, TiN and AuAl₂, and in an earlier test by 38 in VN."}, "notes": ["The spectrum is that of independent particles, without local fields or spin–orbit coupling. The free electrons' damping isn't calculated, but taken as 0.1 eV. The transitions between bands are smeared by 0.1 eV, and their lifetimes, which would smooth peaks and dips, are left out.", "A reflectance is a flat surface's at normal incidence, and the colour is that of its mirror reflection in daylight. They and ε are means over polarisations. The film is free-standing and has that mean ε, and the sunlight is AM1.5G. The sphere is far smaller than the wavelength, and a value for a range is a mean over photon energy.", "r²SCAN puts the filled d bands of Cu too high, so any transitions from them begin too low, in a true metal by some tenths of an eV. r²SCAN misplaces the f levels of La, so the transitions from or to them are unreliable.", "The lowest plasmon is taken as the first energy at which ε₁ rises through zero with an ε₂ under 2, or under 5 if that zero is sharp."], "caution": "The crystal's structure or ground state is in some doubt; see the notes after the results.", "structure": {"cell": {"a": 4.068, "b": 5.492, "c": 9.094}, "sites": [["La", "1a", 0, 0, 0], ["La", "1g", 0, 0.5, 0.5], ["Pt", "1d", 0.5, 0, 0.5], ["Pt", "4v", 0.5, 0.2503, 0.2407], ["Cu", "1f", 0.5, 0.5, 0], ["Cu", "2q", 0, 0, 0.3307], ["Cu", "2r", 0, 0.5, 0.1551]], "relaxed_in": "r²SCAN", "starting_structure": "a guess, made by putting other elements into another crystal's structure, and relaxing or resizing it with learned potentials"}, "values": {"unscreened_plasma_energy_of_free_electrons_eV": 4.17, "least_unscreened_plasma_energy_over_polarisations_eV": 3.42, "polarisation_of_plasmon_and_onset": "along a", "lowest_plasmon_eV": null, "interband_onset_eV": null, "reflectance_percent": {"450 nm": 56, "550 nm": 61, "633 nm": 62, "650 nm": 62}, "permittivity_at_633_nm": {"ε1": -4.5, "ε2": 26}, "interband_ε2": {"0.5 eV": 39, "0.75 eV": 31, "1 eV": 34, "1.25 eV": 30, "1.5 eV": 30, "2 eV": 25, "3 eV": 13, "5 eV": 6.0}, "plasmonic_quality_−ε1/ε2_at_633_nm": 0.18, "colour_CIELAB": {"L*": 82, "a*": -1, "b*": 4, "C*": 4}, "sunlight_absorbed_by_an_opaque_piece_percent": 40, "daylight_through_a_10_nm_film_percent": 21, "width_of_hyperbolic_range_eV": 0.0, "absorption_of_a_small_sphere_in_water_um2_per_um3": {"400 to 700 nm": 15, "700 to 1350 nm": 4.2}, "mean_interband_ε2_from_800_to_2500_nm": 32}, "ground_state": {"method": "r²SCAN", "program": "dft", "energy_above_hull_meV_per_atom": 2, "magnetic_order": "none"}, "notes_on_the_results": {"notes": ["The free electrons' plasma energy is 4.17 eV (5.3 along a, 3.4 along b and 3.4 along c). The plasmon is given for light polarised along a, where the crystal conducts best. That polarisation's ε₁ first rises through zero at 3.89 eV, but with an ε₂ of 6.5 that is too damped to count as a plasmon. That polarisation has no plasmon up to 24 eV.", "For light polarised along a, the ε₂ of the transitions between bands is already over 1 at 0.3 eV, the lowest energy that is looked at, so no onset is given.", "At 633 nm, by axis, ε is −15 + 25i along a, 0.04 + 28i along b and 1.3 + 25i along c. Depending on the polarisation, it reflects 70% along a, 59% along b and 56% along c, a contrast of 14 points.", "The absorption of a small sphere of it in water has no strong, clear peak between 0.5 and 5 eV, but rises to 80 μm² per μm³ by 5 eV. The sphere's plasmon needs ε₁ near −3.5 and a small ε₂.", "From 0.66 eV to 2.07 eV, ε₁ is negative for one polarisation and positive for another, and that is the widest of several such stretches. But to count as hyperbolic it has to be larger in size than ε₂ in both, and no such range is 0.05 eV wide. Within that stretch it comes nearest at 1.08 eV, where ε is −13 + 40i along a, 13 + 28i along b and 4.1 + 33i along c.", "The remaining notes are on the crystal's structure and ground state.", "Learned potentials relaxed some other structures of this formula and put them higher, and DFT didn't calculate them, so one may still be lower."]}, "run_times": {"this_property": ["r²SCAN single point with independent-particle optics (12 atoms, 288 k-points, 144-point k-mesh for the optics, 216 bands, k·p interpolation between the k-points): 3.5 min on 4 vCPUs (Intel Xeon)."]}}